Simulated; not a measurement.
{"formula": "SrPdF4", "space_group": "I4/mcm", "property": "spin–orbit splittings at the band edges", "method": {"name": "r²SCAN with spin–orbit coupling", "program": "dft", "known_error": "In our tests on 11 semiconductors with no atom heavier than tellurium, r²SCAN's split-off energies were typically 5% under the measured ones (in Carrier and Wei, arXiv:cond-mat/0403409), while its gaps are usually too narrow, and its spin splittings have had only one test against measurement (Sakano et al., arXiv:1205.3005)."}, "notes": ["The bands, and so the gap, were made self-consistent with spin–orbit coupling, with no atom moved.", "The crystal has an inversion, which with time reversal keeps every level twofold, so no band's spins are split.", "Coordinates of k are in the reciprocal axes of the conventional cell.", "The remaining notes are on the crystal's structure and ground state.", "In our tests on compounds of Rh, Ir, Pd, Pt or Au with oxygen or a halogen, the gap in r²SCAN was typically 30 to 50% narrower than HSE06's, which may itself be too wide."], "structure": {"cell": {"a": 5.827, "c": 10.678}, "sites": [["Sr", "4a", 0, 0, 0.25], ["Pd", "4d", 0, 0.5, 0], ["F", "16l", 0.1698, 0.6698, 0.1319]], "relaxed_in": "r²SCAN", "starting_structure": "a calculated one from the Materials Project"}, "values": {"r²SCAN_gap_without_the_coupling_eV": 1.68, "r²SCAN_gap_with_the_coupling_eV": 1.65, "valence_top_at": "zone-boundary point k = (0.5, 0.5, 0)", "conduction_bottom_at": "zone-boundary point k = (0.5, 0.5, 0)", "valence_spin_splitting_meV": 0, "valence_spin_splitting_coefficient_α_eV_Å": 0, "conduction_spin_splitting_meV": 0, "conduction_spin_splitting_coefficient_α_eV_Å": 0}, "ground_state": {"method": "r²SCAN", "program": "dft", "energy_above_hull_meV_per_atom": 0, "magnetic_order": "none"}, "notes_on_the_results": {"notes": ["Without the coupling, neither edge is a threefold level that lies clear of the other bands, so no split-off energy is given."]}, "run_times": {"this_property": ["r²SCAN+SOC single point with band energies (12 atoms, 75 k-points, with a search for the band edges): 33 s on 16 vCPUs (AMD EPYC)."]}}